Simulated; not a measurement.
{"formula": "BaAu2Sn2", "space_group": "I4/mmm", "property": "relaxed structure and formation energy", "method": {"name": "r²SCAN", "program": "dft", "known_error": "On alloys and other crystals with few anions or none in our tests, it missed measured formation enthalpies by 0.05 eV per atom and volumes by 1.5% on average. Its competing phases and elements may have used any of our builds. Put on one zero, their energies agreed within 0.13 meV per atom in nine of ten, but about one magnetic run in fifty ended in another state."}, "notes": ["A learned potential took the relaxation's first steps, and DFT finished it. No distortion of lower symmetry was looked for, except any that an order of spins or orbitals brings, so the crystal may be unstable against one.", "The values with spin–orbit coupling rest on a further run, with no atom moved. All the others leave it out.", "The hull is built from a list of measured and predicted phases of these elements, in the same method. Most of those were relaxed by a learned potential and then loosely by DFT, which in a few left the potential's cell as it was.", "In our tests the cohesive energies of 22 transition metals missed by 0.4 eV per atom on average, and a compound carries its elements' errors in proportion.", "The states at the Fermi level are averaged over about 0.1 eV.", "The formation energy is relative to bcc Ba, fcc Au and grey Sn.", "r²SCAN puts grey tin, the reference for Sn, about 0.1 eV per atom too far below white tin, the metal (against the real difference in Mehl et al., arXiv:2010.07168). So a metal's formation energy can be about 0.1 eV too high for each Sn atom, as our fit to measured intermetallics also finds, with a wide scatter. That changes its energy above the hull only where elemental Sn is a competing phase."], "structure": {"cell": {"a": 4.906, "c": 11.14}, "sites": [["Ba", "2a", 0, 0, 0], ["Au", "4d", 0, 0.5, 0.25], ["Sn", "4e", 0, 0, 0.3679]], "relaxed_in": "r²SCAN", "before_relaxation": {"source": "a calculated one from the Open Quantum Materials Database", "space_group": "I4/mmm", "cell": {"a": 4.876, "c": 11.326}, "sites": [["Ba", "2a", 0, 0, 0], ["Au", "4d", 0, 0.5, 0.25], ["Sn", "4e", 0, 0, 0.3702]]}}, "values": {"formation_energy_eV_per_atom": -0.611, "energy_above_hull_meV_per_atom": 31, "cohesive_energy_eV_per_atom": 3.69, "band_gap_eV": 0.0, "states_at_fermi_level_per_eV_per_atom": 0.38, "unenhanced_sommerfeld_coefficient_mJ_per_K2_per_mol_of_atoms": 0.9, "density_g_per_cm3": 9.52, "volume_Å3_per_atom": 26.82, "magnetic_order": "none", "formation_energy_with_spin_orbit_eV_per_atom": -0.612, "band_gap_with_spin_orbit_eV": 0.0, "states_at_fermi_level_with_spin_orbit_per_eV_per_atom": 0.39, "dimensions_of_bonding": 3, "is_polar": false, "nearest_neighbours_Å": {"Au–Sn": 2.78, "Ba–Au": 3.71}, "neighbours": {"Ba": "8 Au at 3.71 Å and 8 Sn at 3.77 Å [2 more Sn at 4.10 Å]", "Au": "4 Sn at 2.78 Å, 4 Au at 3.47 Å and 4 Ba at 3.71 Å", "Sn": "4 Au at 2.78 Å, 1 Sn at 2.94 Å and 4 Ba at 3.77 Å [1 more Ba at 4.10 Å]"}, "lowest_mixture_of_other_formulas": [{"formula": "Ba2Au3Sn5", "space_group": "Ibam", "share_of_atoms": 0.5, "formation_energy_eV_per_atom": -0.599, "structure_is_from": "Alexandria"}, {"formula": "Ba2Au5Sn3", "space_group": "Ibam", "share_of_atoms": 0.5, "formation_energy_eV_per_atom": -0.607, "structure_is_from": "Alexandria"}], "energy_above_that_mixture_meV_per_atom": -7}, "measured": ["Measured on BaSn2Au2 (P4/nmm): volume 25.76 Å³/atom (273 K, diffraction)."], "notes_on_the_results": {"notes": ["The crystal lies 31 meV per atom above another structure of this formula, a measured one (COD 4338536) in space group P4/nmm. That structure has a formation energy of −0.641 eV per atom and 26.4 Å³ per atom, and is listed with 10 atoms in its primitive cell. On its own mesh of k-points, that structure's gap is zero in r²SCAN.", "The relaxed crystal is itself among the listed phases, one built by analogy with a form of BaAg₂Sn₂.", "No lower state came from starting with parallel spins."]}, "run_times": {"relaxation_and_ground_state": ["r²SCAN single point, 5 runs (5 atoms): from 7 s (245 k-points, light settings) to 15 s (245 k-points, spin-polarised, light settings) on 4 vCPUs (Intel Xeon), summing to 56 s.", "r²SCAN relaxation, 2 runs (5 atoms): 25 s (600 k-points, 5 steps) and 27 s (288 k-points, 6 steps) on 4 vCPUs (Intel Xeon).", "r²SCAN single point with band energies (5 atoms, 400 k-points, bands at 153 k-points): 36 s on 4 vCPUs (Intel Xeon).", "r²SCAN single point with density of states (5 atoms, 147 k-points, 1,176-point k-mesh for the density of states): 24 s on 4 vCPUs (Intel Xeon).", "r²SCAN+SOC single point with density of states (5 atoms, 147 k-points, 1,176-point k-mesh for the density of states): 23 s on 16 vCPUs (Intel Xeon).", "Together these used 17 vCPU-minutes."]}}